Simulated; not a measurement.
{"formula": "Rb3Tl2I5", "space_group": "C2/m", "property": "effective masses", "method": {"name": "r²SCAN+rVV10 without spin–orbit coupling or phonons, as the bare bands' conductivity masses, averaged over each edge's carriers at 300 K", "program": "The DFT code and BoltzTraP2 26.3.1"}, "notes": ["A carrier's mass is the harmonic mean over directions.", "The distance to the next band is the least at one k-point, among the states within 0.1 eV of the edge.", "Spin–orbit coupling on its heavy atoms can change the masses markedly.", "Coordinates of k are in the reciprocal axes of the conventional cell.", "The remaining notes are on the crystal's structure and ground state.", "Without spin–orbit coupling, the gap in r²SCAN+rVV10 of a halide of Tl or Pb is typically about 10% too narrow.", "With spin–orbit coupling a gap in r²SCAN+rVV10 is usually too narrow, so it needn't be nearer the real one than the gap without."], "caution": "Some of these results are doubtful; see the notes after them.", "structure": {"cell": {"a": 16.777, "b": 5.072, "c": 12.377, "beta": 119.38}, "sites": [["Rb", "2a", 0, 0, 0], ["Rb", "4i", 0.2038, 0, 0.7958], ["Tl", "4i", 0.4021, 0, 0.5961], ["I", "2c", 0, 0, 0.5], ["I", "4i", 0.1962, 0, 0.3111], ["I", "4i", 0.402, 0, 0.1075]], "relaxed_in": "r²SCAN+rVV10", "starting_structure": "a calculated one from the Alexandria database"}, "values": {"electron_mass_mₑ": 0.7, "electron_masses_by_direction_mₑ": {"along b": 0.31, "at 2° from a": 1.0, "at 2° from the normal to the ab plane": 29}, "electron_density_of_states_mass_mₑ": 1.3, "effective_density_of_conduction_states_at_300_K_per_cm3": 3.6e+19, "conduction_bottom_at": "zone-boundary point k = (1, 0, −0.5)", "distance_to_the_next_conduction_band_eV": 0.62, "hole_mass_mₑ": 4.0, "hole_masses_by_direction_mₑ": {"along b": 2.0, "at 15° from [10−1]": 5.5, "at 5° from [101]": 14}, "hole_density_of_states_mass_mₑ": 6.0, "effective_density_of_valence_states_at_300_K_per_cm3": 3.7e+20, "valence_top_at": "zone-boundary point k = (1, 0, 0)", "distance_to_the_next_valence_band_eV": 0.2}, "ground_state": {"method": "r²SCAN+rVV10", "program": "dft", "energy_above_hull_meV_per_atom": 13, "magnetic_order": "none"}, "notes_on_the_results": {"on_the_method": {"known_error": "We have no test on bands as narrow as its holes', whose masses depend strongly on the functional, and whose real carriers often hop as small polarons."}}, "run_times": {"this_property": ["r²SCAN+rVV10 single point with band energies, 6 runs (10 atoms, 20 k-points): from 8 s (bands at 35 k-points) to 23 s (bands at 320 k-points) on 16 vCPUs (Intel Xeon), summing to 1.9 min.", "BoltzTraP2, band interpolation and Boltzmann transport (10 atoms, 3 bands, 678 irreducible k-points): 17 s on 4 vCPUs (AMD EPYC).", "Together these used 32 vCPU-minutes."]}}